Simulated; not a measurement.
{"formula": "Ni3Zn2Ga", "space_group": "P4/mmm", "property": "optical response and colour of a metal", "method": {"name": "r²SCAN", "program": "dft", "known_error": "In our tests on 21 metals, its reflectance near 633 nm missed the measured one by 4 percentage points in the median, but by 19 to 28 in copper, TiN and AuAl₂, and in an earlier test by 38 in VN."}, "notes": ["The spectrum is that of independent particles, without local fields or spin–orbit coupling. The free electrons' damping isn't calculated, but taken as 0.1 eV. The transitions between bands are smeared by 0.1 eV, and their lifetimes, which would smooth peaks and dips, are left out.", "A reflectance is a flat surface's at normal incidence, and the colour is that of its mirror reflection in daylight. They and ε are means over polarisations. The film is free-standing and has that mean ε, and the sunlight is AM1.5G. The sphere is far smaller than the wavelength, and a value for a range is a mean over photon energy.", "The lowest plasmon is taken as the first energy at which ε₁ rises through zero with an ε₂ under 2, or under 5 if that zero is sharp. The strongest peak of energy loss can lie far higher. Over 8 eV ε₁ often grazes zero, so the plasmon can be many eV wide, and another zero could have counted. Its energy hasn't been tested against measurement."], "caution": "The crystal's structure or ground state is in some doubt; see the notes after the results.", "structure": {"cell": {"a": 2.707, "c": 9.578}, "sites": [["Ni", "1a", 0, 0, 0], ["Ni", "2g", 0, 0, 0.3365], ["Zn", "2h", 0.5, 0.5, 0.1654], ["Ga", "1d", 0.5, 0.5, 0.5]], "relaxed_in": "r²SCAN", "starting_structure": "a calculated one from the Alexandria database"}, "values": {"unscreened_plasma_energy_of_free_electrons_eV": 6.05, "least_unscreened_plasma_energy_over_polarisations_eV": 5.27, "polarisation_of_plasmon_and_onset": "along c", "lowest_plasmon_eV": 15.21, "interband_onset_eV": null, "reflectance_percent": {"450 nm": 37, "550 nm": 53, "633 nm": 61, "650 nm": 62}, "permittivity_at_633_nm": {"ε1": -7.5, "ε2": 13}, "interband_ε2": {"0.5 eV": 50, "0.75 eV": 21, "1 eV": 16, "1.25 eV": 15, "1.5 eV": 15, "2 eV": 12, "3 eV": 7.3, "5 eV": 8.5}, "plasmonic_quality_−ε1/ε2_at_633_nm": 0.58, "colour_CIELAB": {"L*": 78, "a*": 1, "b*": 17, "C*": 17}, "sunlight_absorbed_by_an_opaque_piece_percent": 38, "daylight_through_a_10_nm_film_percent": 39, "width_of_hyperbolic_range_eV": 0.0, "absorption_of_a_small_sphere_in_water_um2_per_um3": {"400 to 700 nm": 25, "700 to 1350 nm": 6.0}, "mean_interband_ε2_from_800_to_2500_nm": 20}, "ground_state": {"method": "r²SCAN", "program": "dft", "energy_above_hull_meV_per_atom": 14, "magnetic_order": "none"}, "notes_on_the_results": {"notes": ["The free electrons' plasma energy is 6.05 eV (5.3 across c and 7.4 along c). The plasmon is given for light polarised along c, where the crystal conducts best. That polarisation's ε₁ first rises through zero at 3.00 eV, but with an ε₂ of 7.7 that is too damped to count as a plasmon. The lowest zero that is sharp, or has little loss, is the plasmon at 15.21 eV.", "Up to 8 eV, the mean ε₂ of the transitions between bands has a local peak of 14 at 4.0 eV. For light polarised along c, the ε₂ of the transitions between bands is already over 1 at 0.3 eV, the lowest energy that is looked at, so no onset is given. A clear window, in which it stays under 1 just above the plasmon, is looked for only where the plasmon lies under 5 eV.", "At 633 nm, by axis, ε is −5.4 + 13i across c and −12 + 12i along c. Depending on the polarisation, it reflects 57% across c and 69% along c, a contrast of 13 points by the unrounded values.", "Between 0.5 and 5 eV, a small sphere of it in water absorbs with its most prominent peak at 2.64 eV, where its cross-section for each volume is 33 μm² per μm³ and ε is −3.3 + 7.3i for the polarisation that absorbs most. By 5 eV that cross-section has risen further, to 61. The sphere's plasmon needs ε₁ near −3.5 and a small ε₂.", "From 4.02 eV to 4.71 eV, ε₁ is negative for one polarisation and positive for another, and that is the widest of several such stretches. But to count as hyperbolic it has to be larger in size than ε₂ in both, and no such range is 0.05 eV wide. Within that stretch it comes nearest at 4.48 eV, where ε is 5.2 + 12i across c and −3.5 + 9.0i along c.", "The remaining notes are on the crystal's structure and ground state.", "Another structure of this formula, one from Alexandria in space group P-3m1, lies 9 meV per atom below the crystal."]}, "run_times": {"this_property": ["r²SCAN single point with independent-particle optics (6 atoms, 864 k-points, 432-point k-mesh for the optics, 86 bands, k·p interpolation between the k-points): 46 s on 4 vCPUs (AMD EPYC)."]}}